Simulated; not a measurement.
{"formula": "Ni9InAl2", "space_group": "P4/mmm", "property": "relaxed structure and formation energy", "method": {"name": "r²SCAN", "program": "dft", "known_error": "On magnetic metals in our tests, it missed measured formation enthalpies by 0.08 eV per atom and volumes by 2% on average. Its competing phases and elements may have used any of our builds. Put on one zero, their energies agreed within 0.13 meV per atom in nine of ten, but about one magnetic run in fifty ended in another state."}, "notes": ["A learned potential took the relaxation's first steps, and DFT finished it. No distortion of lower symmetry was looked for, except any that an order of spins or orbitals brings, so the crystal may be unstable against one.", "The hull is built from a list of measured and predicted phases of these elements, in the same method. Most of those were relaxed by a learned potential and then loosely by DFT, which in a few left the potential's cell as it was.", "In our tests the cohesive energies of 22 transition metals missed by 0.4 eV per atom on average, and a compound carries its elements' errors in proportion.", "The states at the Fermi level are averaged over about 0.1 eV.", "A label such as Ni1 counts that element's sites, in the structure's order.", "Our list of phases has no other structure of this formula, so none was compared."], "caution": "Some of these results are doubtful; see the notes after them.", "structure": {"cell": {"a": 3.591, "c": 10.722}, "sites": [["Ni", "1a", 0, 0, 0], ["Ni", "2e", 0, 0.5, 0.5], ["Ni", "2g", 0, 0, 0.3391], ["Ni", "4i", 0, 0.5, 0.1799], ["In", "1c", 0.5, 0.5, 0], ["Al", "2h", 0.5, 0.5, 0.3391]], "relaxed_in": "r²SCAN", "before_relaxation": {"source": "a calculated one from the Alexandria database", "space_group": "P4/mmm", "cell": {"a": 3.635, "c": 10.827}, "sites": [["Ni", "1a", 0, 0, 0], ["Ni", "2e", 0, 0.5, 0.5], ["Ni", "2g", 0, 0, 0.3399], ["Ni", "4i", 0, 0.5, 0.1805], ["In", "1c", 0.5, 0.5, 0], ["Al", "2h", 0.5, 0.5, 0.3394]]}}, "values": {"formation_energy_eV_per_atom": -0.29, "energy_above_hull_meV_per_atom": 30, "cohesive_energy_eV_per_atom": 4.58, "band_gap_eV": 0.0, "states_at_fermi_level_per_eV_per_atom": 0.57, "unenhanced_sommerfeld_coefficient_mJ_per_K2_per_mol_of_atoms": 1.34, "density_g_per_cm3": 8.37, "volume_Å3_per_atom": 11.53, "magnetic_order": "ferromagnetic", "kind_of_order_is_decided_in_this_method": true, "net_moment_μB_per_formula_unit": 2.67, "dimensions_of_bonding": 3, "is_polar": false, "nearest_neighbours_Å": {"Ni–Al": 2.48, "Ni–Ni": 2.48, "Ni–In": 2.54}, "neighbours": {"Ni1": "4 In at 2.54 Å and 8 Ni at 2.64 Å [cuboctahedron]", "Ni2": "8 Ni (4 at 2.49 and 4 at 2.54 Å) and 4 Al at 2.49 Å [cuboctahedron]", "Ni3": "8 Ni (4 at 2.48 and 4 at 2.49 Å) and 4 Al at 2.54 Å [cuboctahedron]", "Ni4": "2 Al at 2.48 Å, 8 Ni (2 at 2.48, 4 at 2.54 and 2 at 2.64 Å) and 2 In at 2.64 Å [cuboctahedron]", "In": "12 Ni (4 at 2.54 and 8 at 2.64 Å) [cuboctahedron]", "Al": "12 Ni (4 at 2.48, 4 at 2.49 and 4 at 2.54 Å) [cuboctahedron]"}, "shortest_distances_of_other_pairs_Å": {"Al–Al": 3.45, "In–In": 3.59, "In–Al": 3.64}, "lowest_mixture_of_other_formulas": [{"formula": "Ni3Al", "space_group": "Pm-3m", "share_of_atoms": 0.667, "formation_energy_eV_per_atom": -0.424, "structure_is_from": "the Materials Project"}, {"formula": "NiIn", "space_group": "P6/mmm", "share_of_atoms": 0.167, "formation_energy_eV_per_atom": -0.222, "structure_is_from": "the Materials Project"}, {"formula": "Ni", "share_of_atoms": 0.167}], "energy_above_that_mixture_meV_per_atom": 30}, "notes_on_the_results": {"notes": ["The formation energy is relative to ferromagnetic fcc Ni, tetragonal In and fcc Al.", "The relaxed crystal is itself among the listed phases, one from Alexandria.", "DFT often gives a metal weak moments that the real one lacks, so this one's may not be real."]}, "run_times": {"relaxation_and_ground_state": ["The learned potential PET-OMat, first guess at the structure, which DFT may not use (12 atoms): 10 s on 4 vCPUs (AMD EPYC).", "r²SCAN single point, 12 runs (12 atoms): from 11 s (324 k-points, light settings) to 21 s (324 k-points, spin-polarised, light settings) on 4 vCPUs (AMD EPYC), summing to 3.6 min.", "r²SCAN single point, 11 runs (spin-polarised): from 15 s (12 atoms, 600 k-points) to 75 s (24 atoms, 192 k-points, light settings) on 16 vCPUs (AMD EPYC), summing to 6.9 min.", "r²SCAN relaxation (12 atoms, 300 k-points, spin-polarised, 4 steps): 16 s on 16 vCPUs (AMD EPYC).", "r²SCAN single point with band energies (12 atoms, 600 k-points, bands at 170 k-points, spin-polarised): 21 s on 16 vCPUs (AMD EPYC).", "Together these used 2.3 vCPU-hours."]}}